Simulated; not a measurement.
{"formula": "BaBi2Ga2O7", "space_group": "C2", "property": "Bader charges", "method": {"name": "r²SCAN, with Bader's analysis of the density", "program": "our DFT code", "known_error": "In our tests on over 100 crystals, our DFT code's and VASP's mean charges of an element differed by 0.01 e in the median, and by about 0.3 e at most, in perchlorates, where our DFT code's match a calculation with all the electrons."}, "notes": ["Sites are numbered by element in the order of the structure's list, and are given only where an element's atoms differ by 0.05 e or more.", "A Bader charge is not an oxidation state: in a salt it's usually smaller, and in an alloy it also counts how the atoms share the space.", "Our own script averages the atoms' charges, and gives any maximum of the density on a bond between two like atoms of a non-metal or metalloid to those atoms.", "The values leave out spin–orbit coupling.", "The remaining notes are on the crystal's structure and ground state.", "With spin–orbit coupling a gap in r²SCAN is usually too narrow, so it needn't be nearer the real one than the gap without."], "structure": {"cell": {"a": 9.858, "b": 5.453, "c": 8.574, "beta": 111.51}, "sites": [["Ba", "2a", 0, 0, 0], ["Bi", "4c", 0.2115, 0.9691, 0.6447], ["Ga", "4c", 0.0586, 0.5046, 0.719], ["O", "2b", 0, 0.6159, 0.5], ["O", "4c", 0.0827, 0.1714, 0.7436], ["O", "4c", 0.0816, 0.5966, 0.198], ["O", "4c", 0.2275, 0.6848, 0.8127]], "relaxed_in": "r²SCAN", "starting_structure": "a calculated one from the Alexandria database"}, "values": {"mean_charges_e": {"Ba": 1.69, "Bi": 1.78, "Ga": 1.9, "O": -1.29}, "charges_of_unlike_sites_e": {"O1": -1.37, "O2": -1.28, "O3": -1.29, "O4": -1.27}, "mean_basin_volumes_Å3": {"Ba": 26.2, "Bi": 24.0, "Ga": 9.2, "O": 17.4}}, "ground_state": {"method": "r²SCAN", "program": "our DFT code", "energy_above_hull_meV_per_atom": 41, "magnetic_order": "none"}, "notes_on_the_results": {"notes": ["The remaining notes are on the crystal's structure and ground state.", "Without spin–orbit coupling, a wide gap in r²SCAN of an oxide of Bi is typically within about 10% of the measured edge of absorption."]}, "run_times": {"this_property": ["Our DFT code, r²SCAN single point with Bader charges (12 atoms, 192 k-points): 31 s on 4 vCPUs (AMD EPYC)."]}}